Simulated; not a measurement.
{"property": "hyperfine couplings of a paramagnetic defect, as ESR and ENDOR would see them", "host": "monoclinic HfO₂", "formula": "HfO2", "defect": "Ba on a site of Hf next to S on a site of O", "symbol": "Ba_Hf–S_O", "charge": 1, "spin_S": "1/2", "lies_on": "site 2 of O's 2 kinds (3 Hf at a mean 2.08 Å in the crystal)", "method": "Every coupling is calculated by DFT, and not measured, in the plane-wave PAW program VASP 6.6.1 (a patched build), with the tensors as in Szász, Hornos, Marsman and Gali (Phys. Rev. B 88, 075202). Each is under its method's name: the screened hybrid HSE06; DD-PBE0, an unscreened hybrid with a share of 1/ε∞ = 0.22 of exact exchange (with ε∞ from r²SCAN in our DFT code); the meta-GGA r²SCAN; or the GGA PBEsol. With less exact exchange a trapped carrier tends to spread further. The cell has 144 sites, on r²SCAN's lattice from our DFT code, with the Γ point alone, a cutoff of 400 eV and the PAW files Ba_sv, Hf_sv, O and S_GW. The starting structure and the spin came from an earlier search over sites, shapes and spins, in r²SCAN and HSE06 in our DFT code. HSE06 relaxed it at that spin, aiming at forces under 0.05 eV/Å. Each method was then made self-consistent at that one structure and spin, from HSE06's orbitals. The contact term includes VASP's perturbative term for the core's polarisation at O, which VASP finds with a GGA's potential in every method. It leaves out the frozen core's polarisation at Ba, Hf and S. No quadrupole coupling is given for Hf, as the field gradient there depends too much on the PAW file or on spin–orbit coupling. The calculation is scalar-relativistic, with no spin–orbit coupling, and so has no g shift and no orbital term. It has no vibrations either. Nuclear spins, moments and abundances are from EasySpin's table, after Stone (IAEA INDC(NDS)-0658 and 0650).", "lab_check": "For nuclei other than transition-metal guests' own, the method passed its check against 73 measured couplings of 45 centres: HSE06's median error in a coupling's size was 7%, with 65 within 30%. DD-PBE0's was 7%, r²SCAN's 10% and PBEsol's 19%. HSE06's median error in 16 measured quadrupole couplings' sizes was 8%, and 58 of 71 centres had the point group of their source's model. Signs weren't checked, and many of the measured values were read from abstracts or from others' tables. Another 8 measured centres have no finished calculation.", "known_error": "In tests in HSE06 on a few centres, the largest coupling of the atom with the most spin changed by up to 7% in a cell twice as large (5 centres, in SiC, AlN, Si₃N₄ and HfO₂), by up to 3% with a higher cutoff and finer grids (9 centres), and by under 1% when relaxed further (10). In the first two of those tests, weaker couplings changed by up to 11% and 6%. All of those were at the Γ point. For five more centres in smaller cells of InGaZnO₄, In₂O₃ and ZnO, three of them at a mean-value point, the higher cutoff and finer grids changed none by over 4%. In narrower gaps the spin reaches further, and the errors are larger: for Se⁺ in Si, in PBEsol, 512 sites on a mesh changed the nearest Si's coupling by about 20%, and a weaker one by over a factor of two. Each PAW file was tested on a few small radicals or free ions, against all-electron X2C in PySCF in the same functional, with the coupling's operator by our own code. Each isotope below has VASP's error in a for the worst test with s-like spin, and for the worst with pure p or d spin, whose a comes from polarisation alone, where there was such a test. Those errors are percentages of the all-electron HSE06 value, and a positive one lies on the side away from zero. With p or d spin, much of r²SCAN's and PBEsol's difference from HSE06 in a is this error in the core's treatment, so b and the atoms' spins compare the functionals more fairly. The field gradients weren't tested in that way. Quadrupole couplings of B, Zn, Ga, Ge and In may be somewhat off. Searching 61 defects again, with three times the random moves, found a lower state at 7 of their 183 stable charges (4%).", "definitions": "Couplings are for H = S·A·I, with the state's whole spin S, and include the sign of the isotope's magnetic moment. The isotropic part a is the contact term. The axial part b is half of the dipolar principal value of largest size, so an axial tensor has a + 2b along its axis and a − b across it. At g = 2, 28.0 MHz splits a line by 1 mT. Vzz is the electric field gradient's principal value of largest size, and η is |Vxx − Vyy|/|Vzz|. In the methods other than HSE06, b and Vzz are from the principal values whose axes lie nearest to HSE06's. An atom's spin is the net spin, in electrons, of all the space that is nearer to it than to any other atom, so a vacancy's is shared among its neighbours. The parts by angular momentum are those within its PAW sphere, which misses much of a diffuse orbital and can take in some of a neighbour's. Places are in Å from the defect's middle. They and the axes are in the Cartesian frame of the primitive cell below. A small v is a vacancy.", "notes": ["In the search this charge was never the lowest, at any Fermi level in the gap, so it would be seen only out of equilibrium, as after light or irradiation."], "structure_in_HSE06": {"in_words": "One S lies between the sites, with 2 O at 1.66 to 2.02 Å, 3 Hf at 2.48 to 3.21 Å and 1 Ba at 2.84 Å. One Ba lies 0.34 Å from a 7-fold site of Hf, with 7 O at 2.34 to 3.36 Å and 1 S at 2.84 Å. A 3-fold site of O is empty, 1.68 Å from the S and 2.11 Å from the Ba. Those two atoms are 2.84 Å apart.", "atoms_as_element_x_y_z_spin": ["S 0.34 -1.04 0.85 0.50", "Ba -0.69 1.40 -0.17 0.02", "O 0.26 0.22 1.93 0.12", "O 0.89 -2.90 0.30 0.18", "Hf -0.47 -1.10 -2.73 0.00", "O 1.48 2.14 0.31 0.00", "O -1.72 2.88 -1.67 0.00", "Hf 2.42 -1.46 -0.43 0.00", "O 1.34 -1.99 -2.15 0.01", "O 0.39 -2.23 3.01 0.09", "O -2.09 2.86 1.28 0.00", "O -1.96 -0.04 -1.79 0.00", "Hf -1.40 -1.11 2.71 0.00", "O 0.74 0.49 -3.17 0.00", "O -2.48 -0.07 1.16 0.00", "O 2.91 0.01 1.02 0.01", "O -1.97 -2.61 1.26 0.00", "O -1.42 -2.56 -1.37 0.01"]}, "spin_on_all_atoms_by_element": {"HSE06": {"Ba": 0.02, "Hf": 0.01, "O": 0.47, "S": 0.5}, "DD-PBE0": {"Ba": 0.03, "Hf": 0.01, "O": 0.47, "S": 0.5}, "r²SCAN": {"Ba": 0.02, "Hf": 0.01, "O": 0.48, "S": 0.48}, "PBEsol": {"Ba": 0.03, "Hf": 0.03, "O": 0.49, "S": 0.45}}, "isotopes": {"³³S": {"I": "3/2", "γ/2π_MHz/T": 3.272, "Q_barn": -0.0678, "natural_abundance_percent": 0.76, "tests_on_radicals": {"with s-like spin": {"all_electron_a_in_HSE06_MHz": 230, "VASP's_error_percent": {"HSE06": 1, "r²SCAN": -3, "PBEsol": 3}}, "with pure p spin": {"all_electron_a_in_HSE06_MHz": 34.3, "VASP's_error_percent": {"HSE06": -1, "r²SCAN": -18, "PBEsol": 18}}, "VASP's_error_in_b_in_HSE06_percent": 0}}, "¹³⁷Ba": {"I": "3/2", "γ/2π_MHz/T": 4.763, "Q_barn": 0.245, "natural_abundance_percent": 11.232, "tests_on_radicals": {"with s-like spin": {"all_electron_a_in_HSE06_MHz": 1901, "VASP's_error_percent": {"HSE06": 4, "r²SCAN": -5, "PBEsol": 5}}, "VASP's_error_in_b_in_HSE06_percent": 4}}, "¹⁷O": {"I": "5/2", "γ/2π_MHz/T": -5.774, "Q_barn": -0.0256, "natural_abundance_percent": 0.038, "tests_on_radicals": {"with s-like spin": {"all_electron_a_in_HSE06_MHz": -275, "VASP's_error_percent": {"HSE06": 3, "r²SCAN": 15, "PBEsol": 6}}, "with pure p spin": {"all_electron_a_in_HSE06_MHz": -58.8, "VASP's_error_percent": {"HSE06": 5, "r²SCAN": 69, "PBEsol": 19}}, "VASP's_error_in_b_in_HSE06_percent": 2}}, "¹⁷⁷Hf": {"I": "7/2", "γ/2π_MHz/T": 1.728, "Q_barn": 3.37, "natural_abundance_percent": 18.6, "tests_on_radicals": {"with pure d spin": "none", "with s-like spin": {"all_electron_a_in_HSE06_MHz": 511, "VASP's_error_percent": {"HSE06": 10, "r²SCAN": 10, "PBEsol": 12}}, "VASP's_error_in_b_in_HSE06_percent": -7}}}, "about_the_shells": "No symmetry was imposed on the runs. The approximate point group has those of the crystal's operations that keep the nearby atoms within 0.07 Å (0.2 Å in a flexible network, if its bonds match), and the main spins and their couplings within 15%, in HSE06 or on a mesh if one was run. Spins and tensors are averaged over it, since the supercell and its k-point often have less symmetry than the defect. Where they split like nuclei by more than that, the group found is too low. A shell is the nuclei of one element that lie about as far from the defect's middle and whose principal values match within about 5% of the largest, by symmetry or by chance. Its values are their mean, and its place, neighbours and axis are those of one of them. Only the defect's own atoms, those with the most spin and the most strongly coupled are given, and none that lies nearly as close to the defect's image in the next cell. The values are for one frozen structure, whose spin can be gathered on fewer atoms than ESR finds. A real centre that hops or tunnels between like distortions shows their average, and one on another of the host's sites may differ.", "approximate_point_group": "C1", "shells": [{"nucleus": "³³S", "count": 1, "role": "the defect's own and the one with the most spin in HSE06", "place_Å": "0.34 -1.04 0.85", "neighbours": "2 O at 1.66 to 2.02 Å, 3 Hf at 2.48 to 3.21 Å and 1 Ba at 2.84 Å", "spin_on_each_atom": {"HSE06": 0.501, "DD-PBE0": 0.497, "r²SCAN": 0.481, "PBEsol": 0.45}, "spin_in_its_sphere_in_HSE06": {"s": 0.045, "p": 0.306, "d": 0.011}, "isotropic_a_MHz": {"HSE06": 206, "DD-PBE0": 202, "r²SCAN": 221, "PBEsol": 185}, "axial_b_MHz": {"HSE06": 53.4, "DD-PBE0": 52.9, "r²SCAN": 50.5, "PBEsol": 46.4}, "principal_values_in_HSE06_MHz": [313, 156, 149], "axis_of_b_in_HSE06": "0.47 -0.53 0.71", "quadrupole_coupling_eQVzz/h_MHz": {"HSE06": -48.1, "DD-PBE0": -47.8, "r²SCAN": -46.9, "PBEsol": -44.8}, "η_in_HSE06": 0.94}, {"nucleus": "¹³⁷Ba", "count": 1, "role": "the defect's own", "place_Å": "-0.69 1.40 -0.17", "from_the_nearest_atom_with_the_most_spin_Å": 2.84, "neighbours": "7 O at 2.34 to 3.36 Å and 1 S at 2.84 Å", "spin_on_each_atom": {"HSE06": 0.024, "DD-PBE0": 0.025, "r²SCAN": 0.024, "PBEsol": 0.027}, "spin_in_its_sphere_in_HSE06": {"p": 0.009, "d": 0.012}, "isotropic_a_MHz": {"HSE06": 11.9, "DD-PBE0": 11.4, "r²SCAN": 15.3, "PBEsol": 7.53}, "axial_b_MHz": {"HSE06": 16.7, "DD-PBE0": 16.8, "r²SCAN": 16.8, "PBEsol": 17.2}, "principal_values_in_HSE06_MHz": [45.3, -5.0, -4.57], "axis_of_b_in_HSE06": "-0.36 0.91 0.21", "quadrupole_coupling_eQVzz/h_MHz": {"HSE06": -137, "DD-PBE0": -137, "r²SCAN": -138, "PBEsol": -133}, "η_in_HSE06": 0.9}, {"nucleus": "¹⁷O", "count": 1, "place_Å": "0.89 -2.90 0.30", "from_the_nearest_atom_with_the_most_spin_Å": 2.02, "neighbours": "1 S at 2.02 Å and 3 Hf at 2.14 to 2.22 Å", "spin_on_each_atom": {"HSE06": 0.179, "DD-PBE0": 0.178, "r²SCAN": 0.176, "PBEsol": 0.161}, "spin_in_its_sphere_in_HSE06": {"s": 0.006, "p": 0.151}, "isotropic_a_MHz": {"HSE06": -40.5, "DD-PBE0": -39.0, "r²SCAN": -46.8, "PBEsol": -28.7}, "core's_part_of_a_in_HSE06_MHz": 25.3, "axial_b_MHz": {"HSE06": -30.2, "DD-PBE0": -29.9, "r²SCAN": -29.5, "PBEsol": -25.7}, "principal_values_in_HSE06_MHz": [-101, -10.7, -9.78], "axis_of_b_in_HSE06": "-0.10 0.76 0.64", "quadrupole_coupling_eQVzz/h_MHz": {"HSE06": -3.93, "DD-PBE0": -3.92, "r²SCAN": -4.06, "PBEsol": -3.58}, "η_in_HSE06": 0.31}, {"nucleus": "¹⁷O", "count": 1, "place_Å": "0.26 0.22 1.93", "from_the_nearest_atom_with_the_most_spin_Å": 1.66, "neighbours": "1 S at 1.66 Å, 2 Hf at 2.19 to 2.27 Å and 1 Ba at 2.59 Å", "spin_on_each_atom": {"HSE06": 0.119, "DD-PBE0": 0.119, "r²SCAN": 0.119, "PBEsol": 0.117}, "spin_in_its_sphere_in_HSE06": {"s": 0.003, "p": 0.093}, "isotropic_a_MHz": {"HSE06": -22.2, "DD-PBE0": -21.7, "r²SCAN": -29.5, "PBEsol": -19.3}, "core's_part_of_a_in_HSE06_MHz": 16.2, "axial_b_MHz": {"HSE06": -21.5, "DD-PBE0": -21.3, "r²SCAN": -21.2, "PBEsol": -19.0}, "principal_values_in_HSE06_MHz": [-65.2, -2.65, 1.12], "axis_of_b_in_HSE06": "-0.45 0.88 -0.15", "quadrupole_coupling_eQVzz/h_MHz": {"HSE06": -7.88, "DD-PBE0": -7.83, "r²SCAN": -7.78, "PBEsol": -7.02}, "η_in_HSE06": 0.26}, {"nucleus": "¹⁷O", "count": 1, "place_Å": "0.39 -2.23 3.01", "from_the_nearest_atom_with_the_most_spin_Å": 2.46, "neighbours": "3 Hf at 2.04 to 2.13 Å", "spin_on_each_atom": {"HSE06": 0.095, "DD-PBE0": 0.096, "r²SCAN": 0.099, "PBEsol": 0.102}, "spin_in_its_sphere_in_HSE06": {"s": 0.004, "p": 0.078}, "isotropic_a_MHz": {"HSE06": -29.9, "DD-PBE0": -29.0, "r²SCAN": -33.4, "PBEsol": -22.1}, "core's_part_of_a_in_HSE06_MHz": 12.8, "axial_b_MHz": {"HSE06": -15.6, "DD-PBE0": -15.7, "r²SCAN": -16.2, "PBEsol": -15.7}, "principal_values_in_HSE06_MHz": [-61.2, -14.4, -14.3], "axis_of_b_in_HSE06": "-0.17 -0.44 0.88", "quadrupole_coupling_eQVzz/h_MHz": {"HSE06": 1.22, "DD-PBE0": 1.21, "r²SCAN": 1.14, "PBEsol": 1.18}, "η_in_HSE06": 0.57}, {"nucleus": "¹⁷⁷Hf", "count": 1, "place_Å": "2.42 -1.46 -0.43", "from_the_nearest_atom_with_the_most_spin_Å": 2.48, "neighbours": "6 O at 2.02 to 2.22 Å and 1 S at 2.48 Å", "spin_on_each_atom": {"HSE06": 0.003, "DD-PBE0": 0.003, "r²SCAN": 0.003, "PBEsol": 0.009}, "spin_in_its_sphere_in_HSE06": {"p": -0.001}, "isotropic_a_MHz": {"HSE06": -13.0, "DD-PBE0": -12.7, "r²SCAN": -14.7, "PBEsol": -9.43}, "axial_b_MHz": {"HSE06": -0.95, "DD-PBE0": -0.93, "r²SCAN": -0.94, "PBEsol": -0.69}, "principal_values_in_HSE06_MHz": [-14.9, -12.8, -11.3], "axis_of_b_in_HSE06": "0.77 -0.62 -0.16"}, {"nucleus": "¹⁷O", "count": 1, "place_Å": "2.91 0.01 1.02", "from_the_nearest_atom_with_the_most_spin_Å": 2.78, "neighbours": "4 Hf at 2.12 to 2.29 Å and 1 O at 2.44 Å", "spin_on_each_atom": {"HSE06": 0.013, "DD-PBE0": 0.013, "r²SCAN": 0.015, "PBEsol": 0.016}, "spin_in_its_sphere_in_HSE06": {"s": 0.001, "p": 0.009}, "isotropic_a_MHz": {"HSE06": -4.02, "DD-PBE0": -3.94, "r²SCAN": -4.72, "PBEsol": -3.4}, "core's_part_of_a_in_HSE06_MHz": 1.53, "axial_b_MHz": {"HSE06": -2.19, "DD-PBE0": -2.2, "r²SCAN": -2.48, "PBEsol": -2.37}, "principal_values_in_HSE06_MHz": [-8.39, -1.9, -1.77], "axis_of_b_in_HSE06": "0.73 0.68 -0.10", "quadrupole_coupling_eQVzz/h_MHz": {"HSE06": -1.25, "DD-PBE0": -1.23, "r²SCAN": -1.17, "PBEsol": -1.11}, "η_in_HSE06": 0.53}, {"nucleus": "¹⁷⁷Hf", "count": 1, "place_Å": "-1.40 -1.11 2.71", "from_the_nearest_atom_with_the_most_spin_Å": 2.54, "neighbours": "7 O at 2.09 to 2.27 Å and 1 S at 2.54 Å", "spin_on_each_atom": {"HSE06": 0.0, "DD-PBE0": 0.0, "r²SCAN": -0.001, "PBEsol": 0.001}, "spin_in_its_sphere_in_HSE06": {"d": -0.001}, "isotropic_a_MHz": {"HSE06": -6.48, "DD-PBE0": -6.34, "r²SCAN": -7.11, "PBEsol": -5.29}, "axial_b_MHz": {"HSE06": 0.34, "DD-PBE0": 0.34, "r²SCAN": 0.3, "PBEsol": 0.3}, "principal_values_in_HSE06_MHz": [-6.99, -6.66, -5.79], "axis_of_b_in_HSE06": "0.04 0.12 0.99"}], "agreement_between_methods": {"about": "Each is against HSE06. The overlap is 1 − Σ|s − s′|/Σ(|s| + |s′|) over all atoms, and is 1 where their spins are the same. The counts and the mean are over the shells above that have a principal value of 5 MHz or more in HSE06, and the mean is of the changes' sizes, in the principal value whose axis lies nearest to that of HSE06's largest. DD-PBE0 has nearly HSE06's share of exact exchange in this host, so their agreement is little test.", "DD-PBE0": {"overlap_of_the_atoms'_spins": 0.99, "shells_with_the_same_sign_of_a": "8 of 8", "same_strongest_shell": true, "mean_change_in_the_largest_principal_value_percent": 2}, "r²SCAN": {"overlap_of_the_atoms'_spins": 0.98, "shells_with_the_same_sign_of_a": "8 of 8", "same_strongest_shell": true, "mean_change_in_the_largest_principal_value_percent": 9}, "PBEsol": {"overlap_of_the_atoms'_spins": 0.93, "shells_with_the_same_sign_of_a": "8 of 8", "same_strongest_shell": true, "mean_change_in_the_largest_principal_value_percent": 14}}, "host_crystal": {"space_group": "P2_1/c", "primitive_cell_Å": ["5.1136 0.0000 -0.0068", "0.0000 5.1816 0.0000", "-0.8647 0.0000 5.2237"], "supercell_matrix": [[-1, 2, -1], [1, 2, 1], [2, -1, -1]], "nearest_image_Å": 12.4}, "run_times": ["a rough start in PBEsol or PBEsol+U, an HSE06 relaxation, and the couplings in HSE06 and then in the three other methods, in VASP (144 atoms): 7,783 s on 16 vCPUs (AMD EPYC)."]}